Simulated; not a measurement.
{"formula": "K3LaY2Se6", "space_group": "C2/m", "property": "Bader charges", "method": {"name": "r²SCAN+rVV10, with Bader's analysis of the density", "program": "our DFT code", "known_error": "In our tests on over 100 crystals, our DFT code's and VASP's mean charges of an element differed by 0.01 e in the median, and by about 0.3 e at most, in perchlorates, where our DFT code's match a calculation with all the electrons."}, "notes": ["A Bader charge is not an oxidation state: in a salt it's usually smaller, and in an alloy it also counts how the atoms share the space.", "Our own script averages the atoms' charges, and gives any maximum of the density on a bond between two like atoms of a non-metal or metalloid to those atoms.", "The remaining notes are on the crystal's structure and ground state.", "The gap in r²SCAN+rVV10 is typically 20 to 30% too narrow, by our tests."], "structure": {"cell": {"a": 7.375, "b": 12.773, "c": 7.945, "beta": 108.06}, "sites": [["K", "2a", 0, 0, 0], ["K", "4g", 0, 0.3356, 0], ["La", "2d", 0, 0.5, 0.5], ["Y", "4h", 0, 0.167, 0.5], ["Se", "4i", 0.225, 0, 0.7101], ["Se", "8j", 0.2429, 0.3275, 0.7106]], "relaxed_in": "r²SCAN+rVV10", "starting_structure": "a calculated one from the Alexandria database"}, "values": {"mean_charges_e": {"K": 0.8, "La": 1.85, "Y": 1.98, "Se": -1.37}, "mean_basin_volumes_Å3": {"K": 21.4, "La": 21.9, "Y": 15.5, "Se": 39.8}}, "ground_state": {"method": "r²SCAN+rVV10", "program": "our DFT code", "energy_above_hull_meV_per_atom": 6, "magnetic_order": "none"}, "run_times": {"this_property": ["Our DFT code, r²SCAN+rVV10 single point with Bader charges (12 atoms, 5×5×5 k-mesh): 17 s on 16 vCPUs (Intel Xeon)."]}}